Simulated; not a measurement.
{"formula": "Mg2Ag9In", "space_group": "P4/mmm", "property": "electric field gradients and quadrupole couplings", "method": {"name": "r²SCAN", "program": "dft", "known_error": "In our tests on 74 crystals, 83 quadrupole couplings of various elements lay typically 10% from the measured ones, and within 25% four times in five, though small ones can be far off."}, "notes": ["Spin–orbit coupling is left out, which can move the gradients at and beside In. In our tests it moved some heavy elements' by next to nothing, and Bi's in Bi₂Se₃ by over half."], "caution": "Some of these results are doubtful; see the notes after them.", "structure": {"cell": {"a": 4.143, "c": 12.422}, "sites": [["Mg", "2g", 0, 0, 0.336], ["Ag", "1c", 0.5, 0.5, 0], ["Ag", "2e", 0, 0.5, 0.5], ["Ag", "2h", 0.5, 0.5, 0.3361], ["Ag", "4i", 0, 0.5, 0.1716], ["In", "1a", 0, 0, 0]], "relaxed_in": "r²SCAN", "starting_structure": "a calculated one from the Alexandria database"}, "values": {"sites": null}, "ground_state": {"method": "r²SCAN", "program": "dft", "energy_above_hull_meV_per_atom": 5, "magnetic_order": "none"}, "notes_on_the_results": {"notes": ["The gradients are for atoms at rest. Vzz is the tensor's principal value of largest size, in 10²¹ V/m², and η its asymmetry. C_Q is the size of eQVzz/h, for ¹¹⁵In, which has spin 9/2 and Q = +772 mb (Stone, IAEA, INDC(NDS)-0833, 2021). A site's number counts its element's sites in the structure's order. None is given as a value, since a gradient at In didn't settle.", "The gradient at In didn't settle, since its Vzz of about −1.41 changes by 0.65 on a coarser mesh of k-points.", "Vzz at other sites: Mg +0.13, Ag1 −2.40, Ag2 −3.79, Ag3 −3.20, Ag4 −2.86.", "At another element's site that isn't called unsure, a coarser mesh of k-points may change the gradient by up to a quarter, or by 0.04 × 10²¹ V/m² where it is small."]}, "run_times": {"this_property": ["r²SCAN single point with electric field gradients (12 atoms, 864 k-points): 15 s on 16 vCPUs (AMD EPYC).", "r²SCAN single point with electric field gradients (12 atoms, 432 k-points): 26 s on 4 vCPUs (AMD EPYC).", "Together these used 5.7 vCPU-minutes."]}}